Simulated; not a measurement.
{"property": "core-level binding energies and their shifts (XPS)", "surface": "bare cubic TaN(100), distorted", "species": "SiH3(NSi2H6) (trisilylamine), after a reaction on the surface. It is split into SiH2 (bonded to the surface's N and Ta), 3 × H (bonded to the surface's Ta) and H4NSi2 (bonded to the surface's N and Ta). Within the adsorbate 3 Si–H and 1 Si–N bonds opened. Within the slab 4 Ta–N bonds opened.", "structure_from": "r²SCAN+rVV10 in our DFT code relaxed it, after a search with a learned potential. That search was for the whole adsorbate and met this product on the way, so other products may lie lower, and the barrier to it wasn't calculated. In that functional it lies at -4.04 eV from the clean slab and the free adsorbate.", "series": ["Core levels of the products of the adsorption of the monoaminosilanes on bare cubic TaN(100), distorted, changing the amino group"], "slab": "The slab was cut from the bulk crystal, with 3 atomic layers. The lowest is held at the bulk's places. The best arrangements from annealing with the learned potential PET-MAD-S were at most 0.01 eV lower in DFT. Here its cell has 48 Ta, 49 N, 3 Si and 9 H in all, on 1.54 nm², which makes 0.65 of the added species per nm². Real cubic TaN has vacancies. This perfect, thin slab distorts, which lifts one top N in four and lowers the energy by about 0.17 eV for each top Ta. That pattern is this cell's, not a measured one, and an adsorbate can change it. The clean face is metastable, as a rearranged form of a slab of 64 atoms lies about 0.9 eV lower in r²SCAN+rVV10.", "definition": "A binding energy is the energy that takes one electron out of that atom's core shell, with the other electrons relaxed and the nuclei held, as in the main line of an X-ray photoelectron spectrum (XPS). It counts from the Fermi level. For a shift from a gas, the clean face's work function is added. A shift is this line less the other, so that a positive one is a higher binding energy. Its initial-state part is the change in the depth of the shell's Kohn–Sham level without a hole, and its final-state part is the rest, which is negative where the hole is better screened. Satellites, multiplets and vibrations are left out.", "method": "Plane-wave PAW DFT in VASP 6.6.1, in r²SCAN, RPBE and PBEsol, all on that one structure, with a cutoff of 450 eV, real-space projectors, Gaussian smearing of 0.15 eV, a Γ-centred 3×3 mesh, and the Coulomb kernel cut off across the vacuum. The PAW files are Ta_pv, N_GW, Si_GW and H. Each energy is the difference of two self-consistent total energies, with and without the hole (ΔSCF). The hole is spherical and has no spin, and the rest of the core is frozen. The runs have no spin. The electron goes to the Fermi level. Our own classical correction, for a charge and its mirror image with the calculated dipole, takes out the repulsion of the hole's periodic images. Charges are Bader's, from critic2, and count the hole's own. They're only a rough guide to a shift, since a hole makes its atom's basin swell, and the border between two atoms of one element moves easily. So a species' gain of Bader electrons overstates what the hole draws from the slab, most of all where its atom is bonded to the surface. A bond here is a distance within about 0.4 Å of the sum of two covalent radii. For H that is 0.3 Å, so a line's fragment may be named without an H that bridges to the surface.", "scale": "The calculation gives only differences, so each functional is made to match one measured line of each element, which no shift depends on: Si 2p3/2 at 107.1 eV in SiH4 gas (our estimate from the 107.3 eV that Ozaki et al., 2016 give for Si 2p, which we take for the doublet's centre); N 1s at 405.52 eV in NH3 gas (as given by Jana and Herbert, 2023); Ta 4f7/2 at 21.6 eV from the Fermi level in tantalum (as given by the X-Ray Data Booklet).", "known_errors": "Our lab check was on faces of metals, clean and with atoms or small molecules. r²SCAN missed 19 measured shifts of the substrate's own top atoms by 0.07 eV on average, or 20% of their mean size (RPBE by 0.06 eV and PBEsol by 0.06 eV), and by 0.1 at most, and had the right sign in 15 of the 15 of 0.2 eV or more. It missed 34 binding energies by 0.20 eV on average, or 0.05% (RPBE by 0.26 eV and PBEsol by 0.27 eV), and by 0.7 at most. In a change of those from one species or surface to another it missed by 0.29 eV, or 23% of the changes' mean size. That met our own marks. It had no case like this one, with such a species on this sort of substrate, so these values' errors may be larger. The scale of Ta is set in a metallic crystal, and carries over to other materials less well. On such scales r²SCAN's binding energies of gases were off from measurements by -0.1 to +0.1 eV for Sn, -1.2 to -0.3 eV for Ti, -1.1 to -0.3 eV for Cr, +0.3 to +0.4 eV for Fe and +0.2 to +0.9 eV for Co (at most 0.3%), and no other element was tested. A distance between such a line and another element's has that error too, and shifts between like compounds should be surer. On the molecules by which we chose the PAW files, r²SCAN's shifts differed on average from those of all-electron PySCF, whose whole core relaxes, by 0.18 eV for Si (7%; 6 molecules; 0.11 eV in the final-state part alone), 0.04 eV for N (1%; 8 molecules; 0.02 eV in the final-state part alone) and 0.19 eV for Ta (6%; 3 molecules; 0.07 eV in the final-state part alone). In tests on Al, Cu or Ru, a line moved by 0.02 eV on average and 0.07 at most with the holes twice as far apart, at the same coverage (6 holes, in PBEsol); by 0.01 eV on average and 0.02 at most with a finer k-mesh (6 holes, in PBEsol); by 0.04 eV on average and 0.14 at most with a cutoff of 600 eV and exact projectors (6 holes, in r²SCAN). At the top of a tall species the holes' distance moved one by 0.11 eV. No thicker slab of a metal was tested. No shift of a surface species from a free molecule was checked against measurements, and such a one also has the error of the face's vacuum level. The lines are for this coverage, and include the field of the species in the other cells. In three PBEsol tests outside metals, a quarter of the coverage moved a line by 0.14 to 0.37 eV, or 14 to 27% of the species' change to the vacuum level. A line also depends on its structure: bonds 0.02 Å shorter moved one molecule's Hf 4f by 0.22 eV.", "not_calculated": "The lines of 1 further sort of atom in or beside the species.", "substrate": {"about": "Its own lines are of a hole in a supercell of 128 atoms of the bulk crystal, at the slab's calculated lattice. The scales' crystals have lattices of their own, so even a pure metal's line can differ a little from the one that sets its scale.", "doubt": "Ta's levels in the clean slab's middle lie 0.8 eV higher than the bulk's, from the Fermi level in r²SCAN. So the slab is probably too thin, or too distorted, and its lines and shifts may be off by as much.", "binding_energy_eV": {"Ta 4f7/2": {"r²SCAN": 24.02, "RPBE": 23.92, "PBEsol": 23.89}, "N 1s": {"r²SCAN": 398.42, "RPBE": 398.45, "PBEsol": 398.64}}, "clean_face's_work_function_eV": {"r²SCAN": 3.28, "RPBE": 3.18, "PBEsol": 3.49}, "work_function_with_the_species_in_r²SCAN_eV": 3.89}, "lines": [{"line": "Si 2p3/2", "atom": "Si1", "which_is": "Si in SiH2, bonded to 2 H, and to N and 2 Ta of the surface", "atoms_like_it_with_itself": 1, "bond_lengths_ang": {"H": [1.49, 1.71], "surface N": [1.77], "surface Ta": [2.61, 2.68]}, "height_over_the_clean_face's_outermost_heavy_atom_ang": 1.3, "binding_energy_eV": {"r²SCAN": 100.32, "RPBE": 100.32, "PBEsol": 100.33}, "shifts": [{"from": "free SiH3(NSi2H6)'s Si bonded to 3 H and N", "eV": {"r²SCAN": -3.56, "RPBE": -3.58, "PBEsol": -3.28}, "initial-state_part_in_r²SCAN_eV": -0.4, "final-state_part_in_r²SCAN_eV": -3.16}], "in_r²SCAN": {"bader_charge_without_and_with_the_hole_e": [1.74, 1.03], "species'_gain_of_bader_electrons_with_the_hole": 1.15, "correction_for_the_hole's_images_already_included_eV": 0.0}}, {"line": "N 1s", "atom": "N2", "which_is": "N in H4NSi2, bonded to 2 Si, and to Ta of the surface", "atoms_like_it_with_itself": 1, "bond_lengths_ang": {"Si": [1.68, 1.71], "surface Ta": [2.13]}, "height_over_the_clean_face's_outermost_heavy_atom_ang": 1.5, "binding_energy_eV": {"r²SCAN": 397.07, "RPBE": 397.08, "PBEsol": 397.23}, "shifts": [{"from": "the substrate's own line", "eV": {"r²SCAN": -1.36, "RPBE": -1.37, "PBEsol": -1.4}, "initial-state_part_in_r²SCAN_eV": -2.33, "final-state_part_in_r²SCAN_eV": 0.97}, {"from": "free SiH3(NSi2H6)'s N bonded to 3 Si", "eV": {"r²SCAN": -3.52, "RPBE": -3.54, "PBEsol": -3.29}, "initial-state_part_in_r²SCAN_eV": -0.98, "final-state_part_in_r²SCAN_eV": -2.54}], "in_r²SCAN": {"bader_charge_without_and_with_the_hole_e": [-2.13, -1.65], "species'_gain_of_bader_electrons_with_the_hole": 0.54, "correction_for_the_hole's_images_already_included_eV": -0.02}}, {"line": "Si 2p3/2", "atom": "Si3", "which_is": "Si in H4NSi2, bonded to H and N, and to 2 N of the surface", "atoms_like_it_with_itself": 1, "bond_lengths_ang": {"H": [1.47], "N": [1.71], "surface N": [1.74, 1.8]}, "height_over_the_clean_face's_outermost_heavy_atom_ang": 1.6, "binding_energy_eV": {"r²SCAN": 101.35, "RPBE": 101.27, "PBEsol": 101.24}, "shifts": [{"from": "free SiH3(NSi2H6)'s Si bonded to 3 H and N", "eV": {"r²SCAN": -2.53, "RPBE": -2.63, "PBEsol": -2.38}, "initial-state_part_in_r²SCAN_eV": -0.04, "final-state_part_in_r²SCAN_eV": -2.49}], "in_r²SCAN": {"bader_charge_without_and_with_the_hole_e": [2.94, 2.64], "species'_gain_of_bader_electrons_with_the_hole": 0.89, "correction_for_the_hole's_images_already_included_eV": -0.01}}, {"line": "Si 2p3/2", "atom": "Si4", "which_is": "Si in H4NSi2, bonded to 3 H and N", "atoms_like_it_with_itself": 1, "bond_lengths_ang": {"H": [1.48, 1.49, 1.55], "N": [1.68]}, "height_over_the_clean_face's_outermost_heavy_atom_ang": 2.2, "binding_energy_eV": {"r²SCAN": 101.45, "RPBE": 101.35, "PBEsol": 101.28}, "shifts": [{"from": "free SiH3(NSi2H6)'s Si bonded to 3 H and N", "eV": {"r²SCAN": -2.43, "RPBE": -2.55, "PBEsol": -2.34}, "initial-state_part_in_r²SCAN_eV": -0.06, "final-state_part_in_r²SCAN_eV": -2.37}], "in_r²SCAN": {"bader_charge_without_and_with_the_hole_e": [2.76, 1.98], "species'_gain_of_bader_electrons_with_the_hole": 0.6, "correction_for_the_hole's_images_already_included_eV": -0.02}}, {"line": "Ta 4f7/2", "atom": "Ta5", "which_is": "surface Ta bonded to H and 4 N, and to Si of the species", "atoms_like_it_with_itself": 2, "bond_lengths_ang": {"H": [1.8], "N": [2.18, 2.23, 2.34, 2.37], "species Si": [2.61]}, "height_over_the_clean_face's_outermost_heavy_atom_ang": -0.5, "binding_energy_eV": {"r²SCAN": 23.26, "RPBE": 23.12, "PBEsol": 23.06}, "shifts": [{"from": "the substrate's own line", "eV": {"r²SCAN": -0.77, "RPBE": -0.8, "PBEsol": -0.83}, "initial-state_part_in_r²SCAN_eV": -1.0, "final-state_part_in_r²SCAN_eV": 0.23}], "in_r²SCAN": {"bader_charge_without_and_with_the_hole_e": [1.54, 0.95], "range_of_the_like_atoms'_initial-state_shifts_from_this_one_eV": [0.0, 0.27], "correction_for_the_hole's_images_already_included_eV": 0.0}}, {"line": "N 1s", "atom": "N6", "which_is": "surface N bonded to Ta, and to 2 Si of the species", "atoms_like_it_with_itself": 1, "bond_lengths_ang": {"Ta": [2.01], "species Si": [1.74, 1.77]}, "height_over_the_clean_face's_outermost_heavy_atom_ang": 1.3, "binding_energy_eV": {"r²SCAN": 396.67, "RPBE": 396.68, "PBEsol": 396.84}, "shifts": [{"from": "the substrate's own line", "eV": {"r²SCAN": -1.75, "RPBE": -1.77, "PBEsol": -1.8}, "initial-state_part_in_r²SCAN_eV": -2.33, "final-state_part_in_r²SCAN_eV": 0.58}], "in_r²SCAN": {"bader_charge_without_and_with_the_hole_e": [-2.04, -1.62], "correction_for_the_hole's_images_already_included_eV": -0.01}}, {"line": "Ta 4f7/2", "atom": "Ta7", "which_is": "surface Ta bonded to H and 5 N", "atoms_like_it_with_itself": 3, "bond_lengths_ang": {"H": [1.78], "N": [2.19, 2.19, 2.26, 2.26, 2.39]}, "height_over_the_clean_face's_outermost_heavy_atom_ang": -0.5, "binding_energy_eV": {"r²SCAN": 23.67, "RPBE": 23.5, "PBEsol": 23.44}, "shifts": [{"from": "the substrate's own line", "eV": {"r²SCAN": -0.36, "RPBE": -0.42, "PBEsol": -0.46}, "initial-state_part_in_r²SCAN_eV": -0.5, "final-state_part_in_r²SCAN_eV": 0.14}], "in_r²SCAN": {"bader_charge_without_and_with_the_hole_e": [1.88, 1.34], "range_of_the_like_atoms'_initial-state_shifts_from_this_one_eV": [-0.06, 0.3], "correction_for_the_hole's_images_already_included_eV": 0.0}}, {"line": "Ta 4f7/2", "atom": "Ta8", "which_is": "surface Ta bonded to 4 N, and to N of the species", "atoms_like_it_with_itself": 1, "bond_lengths_ang": {"N": [2.15, 2.26, 2.28, 2.43], "species N": [2.13]}, "height_over_the_clean_face's_outermost_heavy_atom_ang": -0.6, "binding_energy_eV": {"r²SCAN": 23.62, "RPBE": 23.47, "PBEsol": 23.44}, "shifts": [{"from": "the substrate's own line", "eV": {"r²SCAN": -0.4, "RPBE": -0.44, "PBEsol": -0.45}, "initial-state_part_in_r²SCAN_eV": -0.52, "final-state_part_in_r²SCAN_eV": 0.12}], "in_r²SCAN": {"bader_charge_without_and_with_the_hole_e": [1.61, 1.03], "correction_for_the_hole's_images_already_included_eV": 0.0}}], "agreement_of_the_functionals": {"shifts_whose_sign_they_agree_on": 9, "shifts_whose_sign_they_disagree_on": 0, "their_mean_span": "0.15 eV, or 8% of the shifts' mean size"}, "clean_face's_top_atoms'_binding_energies_in_r²SCAN_eV": ["N bonded to 5 Ta, 0.0 Å deep: 397.65", "Ta bonded to 5 N, 0.7 Å deep: 23.85", "N bonded to 5 Ta, 0.6 Å deep: 397.33"], "structure": {"about": "In Å, with z along the outward normal. The atoms with lines are numbered, and the rest of the species and the slab's nearest atoms follow.", "cell_ang": [[12.409, 0.0, 0.0], [0.0, 12.409, 0.0], [0.0, 0.0, 19.0]], "atoms": ["Si1 0.00 0.00 0.00", "N2 1.85 2.21 0.20", "Si3 0.28 2.90 0.22", "Si4 3.34 2.50 0.91", "Ta5 1.55 -1.07 -1.81", "N6 -0.81 1.57 -0.01", "Ta7 -1.51 5.10 -1.85", "Ta8 1.80 1.91 -1.91", "H 0.22 -0.27 1.44", "H -1.36 -1.03 -0.06", "H -0.03 3.79 1.35", "H 3.62 1.70 2.12", "H 4.51 1.99 0.01", "H 3.73 3.92 1.14", "H -1.71 5.00 -0.08", "N 0.14 3.61 -1.42", "H 1.64 -1.27 -0.03", "Ta -1.42 -1.16 -1.96", "Ta -1.55 1.97 -1.84", "Ta 4.77 2.00 -2.00", "N 3.27 0.34 -1.87", "N 0.13 -2.72 -1.74", "N -3.04 6.67 -1.86", "N 0.01 6.67 -1.69", "N 3.24 3.65 -1.90", "N -3.11 3.51 -1.90", "N 1.53 2.13 -4.17", "N 1.66 -1.20 -4.15", "N 3.26 -2.71 -1.94", "N -1.29 5.18 -4.23", "H 1.70 5.28 -0.08", "N -3.06 0.40 -1.82", "Ta -0.01 3.54 -3.71", "N 6.26 0.40 -1.60", "Ta 3.04 0.51 -4.09", "Ta 0.13 0.48 -3.84", "N 6.31 3.53 -1.69", "Ta -2.89 3.68 -4.09"]}, "run_times": ["the ground state of a slab in VASP, in PBEsol and then RPBE and then r²SCAN (109 atoms): 2,775 s on 16 vCPUs (AMD EPYC).", "a core hole of a slab in VASP, in PBEsol and then RPBE and then r²SCAN, 8 runs (109 atoms): 2,035 to 3,183 s each on 16 vCPUs (AMD EPYC, Intel Xeon)."]}